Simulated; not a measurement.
{"formula": "Sc6GeS5", "space_group": "C2/m", "property": "band gap", "method": {"name": "HSE06, without phonons or spin–orbit coupling", "program": "dft", "known_error": "In our tests HSE06 closed several narrow gaps, of up to 0.3 eV, and an optical one of 0.75 eV. A zero can also be false where the real crystal has a lower symmetry."}, "notes": ["The calculation keeps the crystal's symmetry, so it could miss a gap that needs orbitals or charges to order, or atoms to pair."], "structure": {"cell": {"a": 6.452, "b": 11.171, "c": 6.451, "beta": 109.49}, "sites": [["Sc", "4i", 0.25, 0, 0.7514], ["Sc", "8j", 0.2507, 0.3341, 0.7507], ["Ge", "2a", 0, 0, 0], ["S", "2d", 0, 0.5, 0.5], ["S", "4g", 0, 0.3332, 0], ["S", "4h", 0, 0.1674, 0.5]], "relaxed_in": "r²SCAN", "starting_structure": "a calculated one from the Alexandria database"}, "values": {"band_gap_eV": 0.0}, "ground_state": {"method": "r²SCAN", "program": "dft", "energy_above_hull_meV_per_atom": 7, "band_gap_eV": 0.0, "magnetic_order": "none"}, "run_times": {"this_property": ["HSE06 single point with band energies (12 atoms, 84 k-points, bands at 6 k-points): 3.2 min on 16 vCPUs (AMD EPYC)."]}}